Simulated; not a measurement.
{"formula": "Ba6ThO8", "space_group": "Fm-3m", "property": "spin–orbit splittings at the band edges", "method": {"name": "r²SCAN with spin–orbit coupling", "program": "dft", "known_error": "In our tests on 11 semiconductors with no atom heavier than tellurium, r²SCAN's split-off energies were typically 5% under the measured ones (in Carrier and Wei, arXiv:cond-mat/0403409), while its gaps are usually too narrow, and its spin splittings have had only one test against measurement (Sakano et al., arXiv:1205.3005)."}, "notes": ["The bands, and so the gap, were made self-consistent with spin–orbit coupling, with no atom moved.", "The crystal has an inversion, which with time reversal keeps every level twofold, so no band's spins are split.", "The remaining notes are on the crystal's structure and ground state.", "The gap in r²SCAN is typically 20 to 30% too narrow, by our tests.", "With spin–orbit coupling a gap in r²SCAN is usually too narrow, so it needn't be nearer the real one than the gap without."], "structure": {"cell": {"a": 10.99}, "sites": [["Ba", "24d", 0, 0.25, 0.25], ["Th", "4a", 0, 0, 0], ["O", "8c", 0.25, 0.25, 0.25], ["O", "24e", 0.2126, 0, 0]], "relaxed_in": "r²SCAN", "starting_structure": "a calculated one from the Alexandria database"}, "values": {"r²SCAN_gap_without_the_coupling_eV": 3.13, "r²SCAN_gap_with_the_coupling_eV": 2.92, "valence_top_at": "Γ", "conduction_bottom_at": "Γ", "valence_spin_splitting_meV": 0, "valence_spin_splitting_coefficient_α_eV_Å": 0, "conduction_split_off_energy_eV": 0.003, "conduction_spin_splitting_meV": 0, "conduction_spin_splitting_coefficient_α_eV_Å": 0}, "ground_state": {"method": "r²SCAN", "program": "dft", "energy_above_hull_meV_per_atom": 32, "magnetic_order": "none"}, "notes_on_the_results": {"notes": ["Without the coupling, the valence edge at Γ is a threefold level. With it, the second pair of levels there lies under 1 meV lower than the first, and the third 307 meV lower. The closest fit to one threefold level has a split-off energy of 307 meV. That doesn't count as a value, since without the coupling another level lies only 241 meV beyond it, and may be among those pairs.", "Without the coupling, the conduction edge at Γ is a threefold level. The coupling splits it by under 3.0 meV."]}, "run_times": {"this_property": ["r²SCAN+SOC single point with band energies (15 atoms, 3×3×3 k-mesh, with a search for the band edges over many further k-points): 7 s on 16 vCPUs (AMD EPYC)."]}}